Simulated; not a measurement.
{"subject": "A step of wet etching: the Si–N bond of Si(OH)₂–NH in the ring Si(OH)₂NH(SiH₂NH)₃, attacked in water by H₃PO₄, with 3 further water molecules", "context": "The cluster is a free molecule that stands for one site of silicon nitride, with no lattice to hold it. The etchant is met in hot phosphoric acid. Clusters and etchants are crossed systematically, so this needn't be a workable etch, and one step's rate isn't a film's etch rate.", "cluster_smiles": "O[Si:1]1(O)N[SiH2]N[SiH2]N[SiH2][NH:2]1", "etchant_smiles": "[OH:3]P(O)(O)=O", "numbered_atoms": "1 is the centre, 2 leaves it, and 3 or an atom like it attacks. Protons on N, O, S and halogens are free to move, so the names are of the starting forms.", "total_charge": 0, "method": {"search": "A learned potential (OrbMol-v2), with a correction for the solvent that we fitted to DFT, searched at random for the complexes, intermediates and saddles, with protons passing directly or by way of the other molecules. It kept only paths on which the named etchant breaks the named bond, though a water may bind the centre too, and which leave the cluster's other bonds whole. So an attack by another of the molecules, on another bond or on a capping group may be faster. Most of that search ran on a quicker network that we taught to copy the potential, which then refined the lowest. All structures are closed shells, so no path by way of radicals, or of the solid's own electrons and holes, was searched.", "structures_and_vibrations": "B3LYP-D4 in PySCF, in a C-PCM continuum of water with SMD's radii (but at least 2 Å for metals), then converged the lowest candidates, followed each saddle downhill to both its ends by relaxations in short steps, and gave the vibrations, by differences of its forces. Its basis is def2-SVP on H to F, and def2-TZVP on heavier atoms without the main groups' f functions, with diffuse functions on N, chalcogens and halogens. Every structure, vibration and energy here is from DFT or beyond. ", "energies": "Final energies are single points by PySCF, in the def2-TZVPD basis with density fitting, in SMD's continuum of water at 25 °C, with SMD18's radii for Br and I and at least 2 Å for each metal. Elements past Kr have def2's scalar-relativistic core potentials, and there is no other relativity, no spin–orbit coupling and no counterpoise correction. The second continuum is C-PCM, with 1.2 times the van der Waals radii (1.32 Å for H, and at least 2.4 Å for metals) and no surface tensions. The values in a vacuum are on the same structures. There most ions with two or more negative charges don't bind their last electrons, which only the basis holds in. CCSD(T) is a composite estimate of its basis limit in a vacuum, with ωB97M-V's solvation energy added: Hartree–Fock in quadruple zeta, MP2's correlation extrapolated from triple and quadruple zeta (both by PySCF), and Psi4's DLPNO-CCSD(T) less its local MP2 in triple zeta, with its normal cut-offs, but for a tight one on pairs and looser ones on triples. The bases are jun-cc-pV(n+d)Z for H, B to F and Al to Cl, cc-pwCVnZ for the d block, and aug-cc-pwCVnZ less its highest diffuse shell for the heavier p block, with core potentials from Cu on. The d block's outer cores and the heavier p block's d shells are correlated, and other cores are frozen. On 14 small reactions of ours, the local approximation was 0.014 eV (0.6% of their mean size) from canonical CCSD(T) on average, and at most 0.04 eV (3%), and bound every complex a little too weakly. ωB97M-V was repeated in def2-QZVPPD, as a check of the basis. Psi4 repeated ωB97M-V as a second code, with PCMSolver's IEF-PCM on the same spheres, in the median of five tilings. It began from PySCF's orbitals in a small basis, and took from PySCF SMD's surface tensions and any core potentials' integrals.", "charges_and_bond_orders": "Charges, Wiberg's bond orders (both in intrinsic atomic orbitals) and frontier levels are ωB97M-V's in SMD. Atoms are numbered by their lines in that point's own structure, and angles are in degrees.", "free_energies": "A free energy adds to each method's energy the zero-point and thermal terms of a rigid rotor and harmonic oscillator, with Grimme's free-rotor entropy for soft modes, at 1 mol/L. Each state is the lowest arrangement that was found for it, with no symmetry number or entropy of conformers, so values are for one bond. Changes of conformer and of hydrogen bonds, the moves of protons away from an intermediate's centre or within the reactants' and products' complexes, and a metal's uptake of water are all taken to be fast.", "barriers_and_rates": "The barrier is the largest rise in free energy along the path, from the separate reactants, their complex, or any intermediate that is reached before that rise's top. B3LYP-D4, with estimated thermal terms, judges which minima off the path are so reached. But where such a minimum seemed deep enough to raise the barrier, and its way in lay within about 30 kJ/mol of that top, ωB97M-V at 25 °C settles it for all methods. Every method's barrier is along the path that is lowest by ωB97M-V, which needn't be its own lowest. Rates are Eyring's, with no tunnelling or recrossing. The continuum is that of pure water at 25 °C at every temperature, which is a rough stand-in for a hot or concentrated bath, and its own entropy is counted in the energy. Bringing molecules together costs a gas's entropy here, so a barrier from the separate reactants probably grows too fast with temperature, by roughly 15 kJ/mol in 100 K, and these rates give no reliable activation energy."}, "known_errors": "These calculations missed their check against measurements, in every method. On 31 measured rates of molecules in water, ωB97M-V's barriers are 13 kJ/mol (17%) off on average, which is over a hundredfold in rate. It orders 49 of 53 clearly different pairs of molecules' rates rightly, but its differences are about as far off as the measured ones are large. Against 19 etch rates of Si, Ge and their compounds, each taken as one site's barrier, it's 27 kJ/mol (30%) off, and orders only 16 of 21 clear pairs rightly, so it doesn't predict selectivities. Its 22 activation energies are 30 kJ/mol (51%) too low on average. No molecule tested an oxidation, fluoride's attack on Si, or any bond of Si or Ge but Si–O, and nothing tested HfO₂, ZrO₂, a low-k film or any III–V compound but AlN. For Si–N bonds, ωB97M-V's barriers are 38 kJ/mol (40%) too low on average against six etch rates of silicon nitride, and they wrongly make it faster than silica in dilute HF. In our own tests, three new searches in place of the one, with an earlier and less thorough way of following them up, moved 102 barriers by 4 kJ/mol (6%) on average, 13 of them by over 10, and by at most 26. Converging and vibrating the structures again in a triple-zeta basis on every atom moved 21 smaller cases' barriers by 1.2 kJ/mol (1.4%) on average, and by at most 4. The forces leave out the grid's response. Adding it, on a finer grid, moved 34 structures' free energies by 0.3 kJ/mol on average (0.4% of a typical barrier), and by at most 3.", "separate_reactants": {"about": "The zero of every level is the cluster alone at 1 mol/L, and the etchant together with its waters at 1 mol/L, each in the continuum.", "cluster": {"centre": "Si2", "centre's_charge": 1.86, "centre's_neighbours": [{"atoms": "Si2–N10", "group": "NH(Si), which leaves", "length_ang": 1.708, "bond_order": 0.78, "charge": -1.21, "hydrogen_bonds_accepted": 0}, {"atoms": "Si2–O1", "group": "OH", "length_ang": 1.645, "bond_order": 0.75, "charge": -0.91, "hydrogen_bonds_accepted": 0, "angle_from_the_leaving_atom": 106}, {"atoms": "Si2–O3", "group": "OH", "length_ang": 1.655, "bond_order": 0.71, "charge": -0.92, "hydrogen_bonds_accepted": 0, "angle_from_the_leaving_atom": 115}, {"atoms": "Si2–N4", "group": "NH(Si)", "length_ang": 1.714, "bond_order": 0.75, "charge": -1.21, "hydrogen_bonds_accepted": 0, "angle_from_the_leaving_atom": 109}], "highest_filled_eV": -9.544, "lowest_empty_eV": 0.787}, "etchant_with_its_waters": {"molecules": "H₃PO₄ + 3 H₂O", "highest_filled_eV": -11.023, "imaginary_modes_counted_as_real_per_cm": ["14i"]}}, "mechanism": "associative: the centre takes a new group, and the bond breaks afterwards", "lowest_path_found": [{"point": "the reactants' complex", "molecules": "Si₄H₁₃N₄O₂⁺ + H₂PO₄⁻ + 3 H₂O", "free_energy_at_25_C_kJ_per_mol": {"ωB97M-V": 19.4, "PBE0-D3(BJ)": 9.5, "r²SCAN-D4": 9.9, "LC-ωPBE-D3(BJ)": 14.5, "ωB97M-V in C-PCM": 16.6}, "energy_without_thermal_terms_by_ωB97M-V_kJ_per_mol": -56.9, "centre": "Si2", "centre's_charge": 1.86, "centre's_neighbours": [{"atoms": "Si2–N10", "group": "NH(Si), which leaves", "length_ang": 1.691, "bond_order": 0.83, "charge": -1.2, "hydrogen_bonds_accepted": 0}, {"atoms": "Si2–O1", "group": "OH", "length_ang": 1.617, "bond_order": 0.8, "charge": -0.92, "hydrogen_bonds_accepted": 0, "angle_from_the_leaving_atom": 108}, {"atoms": "Si2–O3", "group": "OH", "length_ang": 1.62, "bond_order": 0.82, "charge": -0.92, "hydrogen_bonds_accepted": 0, "angle_from_the_leaving_atom": 113}, {"atoms": "Si2–N4", "group": "NH₂(Si)", "length_ang": 1.844, "bond_order": 0.54, "charge": -0.98, "hydrogen_bonds_accepted": 0, "angle_from_the_leaving_atom": 109}]}, {"point": "saddle 1", "what": "Between the two ends of its descents, Si2–O15 forms.", "unstable_mode_per_cm": "85i", "that_mode_mostly_changes": ["Si2–O15"], "free_energy_at_25_C_kJ_per_mol": {"ωB97M-V": 38.4, "PBE0-D3(BJ)": 38.0, "r²SCAN-D4": 34.3, "LC-ωPBE-D3(BJ)": 35.0, "ωB97M-V in C-PCM": 37.7}, "energy_without_thermal_terms_by_ωB97M-V_kJ_per_mol": -36.8, "centre": "Si2", "centre's_charge": 1.84, "centre's_neighbours": [{"atoms": "Si2–N10", "group": "NH₂(Si), which leaves", "length_ang": 1.876, "bond_order": 0.51, "charge": -0.94, "hydrogen_bonds_accepted": 0}, {"atoms": "Si2–O1", "group": "OH", "length_ang": 1.62, "bond_order": 0.8, "charge": -0.9, "hydrogen_bonds_accepted": 0, "angle_from_the_leaving_atom": 94}, {"atoms": "Si2–O3", "group": "OH", "length_ang": 1.639, "bond_order": 0.78, "charge": -0.9, "hydrogen_bonds_accepted": 0, "angle_from_the_leaving_atom": 97}, {"atoms": "Si2–N4", "group": "NH(Si)", "length_ang": 1.699, "bond_order": 0.78, "charge": -1.21, "hydrogen_bonds_accepted": 0, "angle_from_the_leaving_atom": 101}, {"atoms": "Si2–O15", "group": "O(P)", "length_ang": 2.468, "bond_order": 0.15, "charge": -1.02, "hydrogen_bonds_accepted": 1, "angle_from_the_leaving_atom": 174}]}, {"point": "intermediate 1", "what": "an adduct", "molecules": "Si₄H₁₅PN₄O₆ + 3 H₂O", "free_energy_at_25_C_kJ_per_mol": {"ωB97M-V": 6.2, "PBE0-D3(BJ)": 8.5, "r²SCAN-D4": 4.0, "LC-ωPBE-D3(BJ)": 2.6, "ωB97M-V in C-PCM": 2.4}, "energy_without_thermal_terms_by_ωB97M-V_kJ_per_mol": -81.3, "centre": "Si2", "centre's_charge": 1.79, "centre's_neighbours": [{"atoms": "Si2–N10", "group": "NH₂(Si), which leaves", "length_ang": 2.001, "bond_order": 0.41, "charge": -0.94, "hydrogen_bonds_accepted": 0}, {"atoms": "Si2–O1", "group": "OH", "length_ang": 1.671, "bond_order": 0.7, "charge": -0.89, "hydrogen_bonds_accepted": 0, "angle_from_the_leaving_atom": 84}, {"atoms": "Si2–O3", "group": "OH", "length_ang": 1.659, "bond_order": 0.74, "charge": -0.92, "hydrogen_bonds_accepted": 0, "angle_from_the_leaving_atom": 88}, {"atoms": "Si2–N4", "group": "NH(Si)", "length_ang": 1.75, "bond_order": 0.71, "charge": -1.18, "hydrogen_bonds_accepted": 1, "angle_from_the_leaving_atom": 91}, {"atoms": "Si2–O14", "group": "O(P)", "length_ang": 1.79, "bond_order": 0.5, "charge": -0.98, "hydrogen_bonds_accepted": 0, "angle_from_the_leaving_atom": 176}]}, {"point": "saddle 2", "what": "Between the two ends of its descents, Si2–N10 breaks.", "unstable_mode_per_cm": "88i", "that_mode_mostly_changes": ["Si2–N10"], "free_energy_at_25_C_kJ_per_mol": {"ωB97M-V": 21.6, "PBE0-D3(BJ)": 25.2, "r²SCAN-D4": 19.8, "LC-ωPBE-D3(BJ)": 24.3, "ωB97M-V in C-PCM": 18.3}, "energy_without_thermal_terms_by_ωB97M-V_kJ_per_mol": -56.4, "centre": "Si2", "centre's_charge": 1.85, "centre's_neighbours": [{"atoms": "Si2–N10", "group": "NH₂(Si), which leaves", "length_ang": 2.628, "bond_order": 0.14, "charge": -1.0, "hydrogen_bonds_accepted": 0}, {"atoms": "Si2–O1", "group": "OH", "length_ang": 1.633, "bond_order": 0.77, "charge": -0.9, "hydrogen_bonds_accepted": 0, "angle_from_the_leaving_atom": 76}, {"atoms": "Si2–O3", "group": "OH", "length_ang": 1.634, "bond_order": 0.78, "charge": -0.91, "hydrogen_bonds_accepted": 0, "angle_from_the_leaving_atom": 80}, {"atoms": "Si2–N4", "group": "NH(Si)", "length_ang": 1.728, "bond_order": 0.74, "charge": -1.18, "hydrogen_bonds_accepted": 1, "angle_from_the_leaving_atom": 83}, {"atoms": "Si2–O14", "group": "O(P)", "length_ang": 1.696, "bond_order": 0.58, "charge": -0.97, "hydrogen_bonds_accepted": 0, "angle_from_the_leaving_atom": 174}]}, {"point": "the products' complex", "molecules": "Si₄H₁₅PN₄O₆ + 3 H₂O", "free_energy_at_25_C_kJ_per_mol": {"ωB97M-V": -38.5, "PBE0-D3(BJ)": -47.5, "r²SCAN-D4": -49.7, "LC-ωPBE-D3(BJ)": -40.1, "ωB97M-V in C-PCM": -41.0}, "energy_without_thermal_terms_by_ωB97M-V_kJ_per_mol": -120.8, "centre": "Si2", "centre's_charge": 1.89, "centre's_neighbours": [{"atoms": "Si2–N10", "group": "NH₃(Si), which leaves", "length_ang": 3.872, "bond_order": 0, "charge": -0.8, "hydrogen_bonds_accepted": 0}, {"atoms": "Si2–O1", "group": "OH", "length_ang": 1.631, "bond_order": 0.79, "charge": -0.93, "hydrogen_bonds_accepted": 0}, {"atoms": "Si2–O3", "group": "OH", "length_ang": 1.637, "bond_order": 0.75, "charge": -0.93, "hydrogen_bonds_accepted": 1}, {"atoms": "Si2–N4", "group": "NH(Si)", "length_ang": 1.701, "bond_order": 0.79, "charge": -1.2, "hydrogen_bonds_accepted": 0}, {"atoms": "Si2–O15", "group": "O(P)", "length_ang": 1.653, "bond_order": 0.67, "charge": -0.99, "hydrogen_bonds_accepted": 0}]}], "barrier": {"at_25_C_kJ_per_mol": {"ωB97M-V": 38.4, "PBE0-D3(BJ)": 38.0, "r²SCAN-D4": 34.3, "LC-ωPBE-D3(BJ)": 35.0, "ωB97M-V in C-PCM": 37.7}, "range_over_the_methods_kJ_per_mol": 4.1, "that_range_as_percent_of_ωB97M-V's_barrier": 11, "by_ωB97M-V_it_runs": "from the separate reactants to saddle 1", "its_parts_by_ωB97M-V_kJ_per_mol": {"energy_in_a_vacuum": -66.3, "the_continuum": 29.5, "zero_point_energy": 14.6, "thermal_enthalpy": -3.5, "minus_T_times_entropy": 64.1}, "the_same_rise_by_the_structures'_B3LYP-D4_kJ_per_mol": 32.7, "the_same_rise_in_repeats_kJ_per_mol": {"ωB97M-V/def2-QZVPPD": 41.5, "ωB97M-V by Psi4": 38.4}}, "rates": [{"celsius": 25, "barrier_by_ωB97M-V_kJ_per_mol": 38.4, "log10_of_the_rate_per_second_with_1_mol_per_L_of_etchant": {"ωB97M-V": 6.1, "PBE0-D3(BJ)": 6.1, "r²SCAN-D4": 6.8, "LC-ωPBE-D3(BJ)": 6.7, "ωB97M-V in C-PCM": 6.2}, "log10_of_the_dilute_rate_constant_from_the_separate_reactants_by_ωB97M-V_L_per_mol_s": 6.1}, {"celsius": 80, "barrier_by_ωB97M-V_kJ_per_mol": 50.5, "log10_of_the_rate_per_second_with_1_mol_per_L_of_etchant": {"ωB97M-V": 5.4, "PBE0-D3(BJ)": 5.5, "r²SCAN-D4": 6.0, "LC-ωPBE-D3(BJ)": 5.9, "ωB97M-V in C-PCM": 5.5}}, {"celsius": 160, "barrier_by_ωB97M-V_kJ_per_mol": 68.2, "log10_of_the_rate_per_second_with_1_mol_per_L_of_etchant": {"ωB97M-V": 4.7, "PBE0-D3(BJ)": 4.8, "r²SCAN-D4": 5.2, "LC-ωPBE-D3(BJ)": 5.1, "ωB97M-V in C-PCM": 4.8}}], "net_reaction": {"about": "That bond's reaction with the neutral reagent, between separate molecules in the continuum with no explicit water, each at 1 mol/L but for water, which is pure. The form of N[SiH2]N[SiH2]N[SiH2]N[Si](O)(O)OP(=O)(O)O that is used has NH₃(Si) and O(P) in place of the named form's NH₂(Si) and OH(P), since none was found that is clearly lower by ωB97M-V. Against eight measured equilibria, ωB97M-V's net reactions are 28 kJ/mol (109%) too favourable for the four in which HF replaces a borate's OH, and 6 (47%) off on average for the rest.", "smiles": "O=P(O)(O)O + O[Si]1(O)N[SiH2]N[SiH2]N[SiH2]N1 >> N[SiH2]N[SiH2]N[SiH2]N[Si](O)(O)OP(=O)(O)O", "free_energy_at_25_C_kJ_per_mol": {"ωB97M-V": -54.1, "PBE0-D3(BJ)": -60.2, "r²SCAN-D4": -63.0, "LC-ωPBE-D3(BJ)": -57.5, "CCSD(T)": -53.3, "ωB97M-V in C-PCM": -51.0}, "energy_without_thermal_terms_by_ωB97M-V_kJ_per_mol": -121.4}, "other_saddles_or_held_points": {"about": "These are the structures' own B3LYP-D4 energies, with no thermal terms, above the reactants' complex. None is on the paths above.", "list": [{"between": ["the products' complex", "an adduct"], "is_a_saddle": true, "energy_kJ_per_mol": 14.1, "changing_bonds_ang": ["Si–N 2.56"]}, {"between": ["intermediate 1", "an adduct"], "is_a_saddle": true, "energy_kJ_per_mol": 26.9, "changing_bonds_ang": ["N–H 1.37", "O–H 1.17"]}, {"between": ["the reactants' complex", "an adduct"], "is_a_saddle": true, "energy_kJ_per_mol": 46.7, "changing_bonds_ang": ["Si–O 2.23"]}]}, "starts_in_the_search": 10522, "series": ["Si(OH)₂ in a ring of NH and SiH₂, in which what changes is the ring's size", "Si(OH)₂–NH in the ring Si(OH)₂NH(SiH₂NH)₃ with each etchant"], "structures_ang": {"the separate cluster": ["O -1.517 -2.565 1.711", "Si -0.863 -1.214 1.038", "O -0.371 -0.278 2.311", "N 0.522 -1.496 0.069", "Si 2.095 -0.783 0.196", "N 1.982 0.932 0.028", "Si 1.036 1.786 -1.146", "N -0.671 1.813 -0.865", "Si -1.829 0.583 -1.235", "N -2.094 -0.518 0.079", "H -0.992 -3.049 2.367", "H -0.110 0.636 2.122", "H 0.406 -2.160 -0.698", "H 2.757 -1.037 1.498", "H 2.887 -1.416 -0.888", "H 2.476 1.496 0.721", "H 1.216 1.107 -2.451", "H 1.536 3.179 -1.173", "H -0.978 2.491 -0.162", "H -3.153 1.175 -1.542", "H -1.289 -0.119 -2.422", "H -3.048 -0.562 0.442"], "the reactants' complex": ["O -2.067 0.088 0.033", "Si -1.731 -1.492 -0.045", "O -2.368 -2.296 -1.299", "N 0.090 -1.604 -0.310", "Si 1.272 -1.321 1.078", "N 1.032 0.206 1.775", "Si -0.031 0.696 3.061", "N -0.916 -0.667 3.636", "Si -2.353 -1.371 2.980", "N -2.120 -2.179 1.450", "O -1.362 1.431 -2.146", "P 0.132 1.637 -2.080", "O 0.404 2.605 -0.856", "O 0.646 2.411 -3.390", "O 0.974 0.391 -2.003", "O -2.195 -0.811 -3.508", "O 2.731 2.294 0.303", "O 3.641 0.592 -1.597", "H -1.873 0.666 -0.759", "H -2.316 -1.841 -2.190", "H 0.301 -2.525 -0.725", "H 2.587 -1.411 0.420", "H 1.018 -2.437 2.002", "H 1.596 0.957 1.356", "H -0.994 1.709 2.571", "H 0.772 1.276 4.165", "H -0.388 -1.285 4.256", "H -2.844 -2.397 3.924", "H -3.328 -0.280 2.778", "H -2.061 -3.198 1.507", "H 0.372 -0.905 -1.054", "H 1.319 2.540 -0.434", "H 0.187 3.250 -3.568", "H -1.490 -1.084 -4.116", "H -1.882 0.045 -3.122", "H 3.233 1.745 -0.355", "H 3.268 3.082 0.474", "H 2.687 0.478 -1.840", "H 4.055 1.003 -2.371"], "saddle 1": ["O -0.433 0.072 -2.046", "Si 1.021 -0.029 -1.339", "O 2.029 1.262 -1.359", "N 1.250 -1.165 -0.096", "Si 0.105 -2.048 0.850", "N -1.368 -2.244 -0.021", "Si -1.650 -2.858 -1.611", "N -0.148 -3.121 -2.444", "Si 0.708 -2.195 -3.587", "N 1.796 -0.931 -2.790", "O -2.317 1.338 -0.697", "P -1.499 1.724 0.502", "O -2.154 1.033 1.777", "O -1.647 3.294 0.724", "O -0.029 1.361 0.409", "O -0.696 1.053 3.982", "O 1.459 1.896 2.532", "O 0.144 4.309 2.393", "H -1.207 0.513 -1.593", "H 1.816 1.927 -0.684", "H 2.224 -1.435 0.057", "H -0.259 -1.398 2.130", "H 0.785 -3.332 1.170", "H -2.207 -1.986 0.503", "H -2.489 -1.935 -2.407", "H -2.340 -4.172 -1.537", "H 0.323 -3.993 -2.188", "H -0.158 -1.413 -4.479", "H 1.658 -3.057 -4.315", "H 2.078 -0.248 -3.508", "H 2.678 -1.370 -2.495", "H -1.607 1.063 2.622", "H -0.990 3.690 1.377", "H -0.957 1.769 4.581", "H 0.181 1.327 3.618", "H 1.013 1.623 1.683", "H 2.384 1.617 2.476", "H 0.741 3.538 2.549", "H -0.234 4.517 3.262"], "intermediate 1": ["O 1.386 1.641 -0.076", "Si -0.009 0.929 -0.656", "O -0.308 1.017 -2.285", "N -1.275 0.282 0.365", "Si -0.923 -0.571 1.842", "N 0.522 -0.014 2.603", "Si 0.927 1.598 3.070", "N -0.223 2.718 2.413", "Si -0.258 3.685 1.002", "N -0.752 2.778 -0.488", "O 2.006 -2.751 -0.083", "P 2.090 -1.381 -0.857", "O 3.245 -0.581 -0.372", "O 0.715 -0.707 -0.697", "O 2.233 -1.721 -2.399", "O -0.206 -4.034 -0.581", "O -1.911 -2.014 -1.339", "O -0.190 -1.569 -3.433", "H -0.549 -4.471 0.213", "H -0.197 0.182 -2.784", "H -2.101 0.872 0.469", "H -0.744 -2.025 1.638", "H -2.127 -0.354 2.686", "H 1.226 -0.731 2.784", "H 0.857 1.751 4.548", "H 2.299 1.945 2.638", "H -1.037 2.865 3.015", "H 1.035 4.306 0.673", "H -1.305 4.711 1.202", "H -1.773 2.764 -0.600", "H -2.866 -2.158 -1.417", "H -0.414 3.295 -1.310", "H -0.469 -1.869 -4.311", "H -0.876 -3.342 -0.806", "H 1.155 -3.279 -0.259", "H -0.889 -1.851 -2.794", "H -1.799 -1.217 -0.761", "H 1.347 -1.749 -2.874", "H 2.156 1.050 0.021"], "saddle 2": ["O 1.046 1.532 -0.155", "Si 0.021 0.408 -0.749", "O -0.331 0.608 -2.332", "N -1.264 -0.244 0.203", "Si -1.049 -0.841 1.831", "N 0.175 0.008 2.695", "Si 0.248 1.703 3.038", "N -1.065 2.517 2.270", "Si -1.156 3.488 0.847", "N -1.440 2.588 -0.623", "O 1.087 -3.435 -0.718", "P 1.909 -2.146 -1.112", "O 3.253 -2.143 -0.489", "O 1.029 -0.955 -0.687", "O 2.027 -2.113 -2.685", "O -1.453 -2.795 -1.231", "O 3.448 0.472 0.643", "O -0.441 -1.853 -3.606", "H -2.212 -3.350 -0.997", "H -0.400 -0.207 -2.880", "H -2.148 0.254 0.097", "H -0.631 -2.262 1.828", "H -2.395 -0.728 2.445", "H 0.901 -0.576 3.114", "H 0.138 1.915 4.507", "H 1.530 2.293 2.590", "H -1.938 2.492 2.801", "H 0.103 4.233 0.637", "H -2.275 4.436 1.094", "H -2.411 2.329 -0.811", "H 3.459 -0.456 0.319", "H -1.075 3.036 -1.465", "H -0.781 -2.095 -4.481", "H -1.557 -1.949 -0.727", "H 0.100 -3.330 -0.876", "H -0.980 -2.334 -2.936", "H 3.470 0.398 1.610", "H 1.141 -2.065 -3.157", "H 1.917 1.168 0.151"], "the products' complex": ["O -2.828 0.647 0.817", "Si -1.396 1.017 0.127", "O -1.247 0.269 -1.322", "N -1.223 2.701 -0.036", "Si 0.220 3.648 0.107", "N 1.491 3.137 -0.944", "Si 2.997 2.384 -0.571", "N 2.970 0.655 -0.382", "Si 2.917 -0.549 -1.572", "N 1.207 -1.216 -1.670", "O 1.923 -0.210 2.286", "P 0.573 -0.658 1.836", "O -0.325 -0.926 3.126", "O 0.519 -1.854 0.908", "O -0.141 0.570 1.104", "O -1.688 -3.265 0.479", "O -2.518 -2.018 -1.791", "O -2.786 -1.628 2.302", "H -2.912 -0.186 1.346", "H 1.093 -1.956 -2.375", "H -2.024 3.196 -0.430", "H 0.795 3.570 1.470", "H -0.205 5.036 -0.195", "H 1.267 3.171 -1.942", "H 3.480 2.925 0.717", "H 3.920 2.678 -1.691", "H 2.790 0.342 0.586", "H 3.702 -1.758 -1.261", "H 3.207 0.011 -2.904", "H 0.475 -0.501 -1.848", "H 0.936 -1.615 -0.731", "H -1.258 -1.220 2.924", "H -0.814 -2.811 0.645", "H -1.530 -4.216 0.570", "H -2.285 -2.560 -0.996", "H -1.764 -0.569 -1.492", "H -3.483 -1.930 -1.766", "H -2.554 -2.375 1.691", "H -3.502 -1.939 2.877"]}, "run_times": ["search by a learned potential (OrbMol-v2) plus a model of solvation (39 atoms): 1,318 s on 32 vCPUs (AMD EPYC).", "convergence of saddles, with the descents to their ends, by B3LYP-D4 in C-PCM water, in PySCF, 5 runs (39 atoms): 1,146 to 2,795 s each on 16 vCPUs (AMD EPYC, Intel Xeon).", "relaxation of the lowest candidates by B3LYP-D4 in C-PCM water, in PySCF, 4 runs (30 to 39 atoms): 647 to 1,385 s each on 16 vCPUs (AMD EPYC, Intel Xeon).", "vibrations by B3LYP-D4 in C-PCM water, in PySCF, 11 runs (30 to 39 atoms): 1,184 to 2,379 s each on 32 vCPUs (AMD EPYC, Intel Xeon).", "def2-TZVPD single points in PySCF, in four functionals in SMD water, and in ωB97M-V also in C-PCM and a vacuum, 8 runs (39 atoms): 843 to 1,368 s each on 16 vCPUs (AMD EPYC, Intel Xeon).", "search by a learned potential (OrbMol-v2) plus a model of solvation, 3 runs (17 to 30 atoms): 130 to 651 s each on 16 vCPUs (AMD EPYC, Intel Xeon).", "relaxation of the lowest candidates by B3LYP-D4 in C-PCM water, in PySCF (22 atoms): 275 s on 8 vCPUs (AMD EPYC).", "vibrations by B3LYP-D4 in C-PCM water, in PySCF, 2 runs (17 to 22 atoms): 212 to 524 s each on 16 vCPUs (AMD EPYC, Intel Xeon).", "relaxation of the lowest candidates by B3LYP-D4 in C-PCM water, in PySCF, 2 runs (8 to 17 atoms): 66 to 276 s each on 4 vCPUs (AMD EPYC).", "search by a learned potential (OrbMol-v2) plus a model of solvation (8 atoms): 161 s on 4 vCPUs (AMD EPYC).", "vibrations by B3LYP-D4 in C-PCM water, in PySCF (8 atoms): 79 s on 4 vCPUs (AMD EPYC).", "ωB97M-V/def2-QZVPPD single point in SMD water, in PySCF, 5 runs (39 atoms): 368 to 586 s each on 60 vCPUs (AMD EPYC, Intel Xeon).", "def2-TZVPD single points in PySCF, in four functionals in SMD water, and in ωB97M-V also in C-PCM and a vacuum, 3 runs (8 to 22 atoms): 177 to 646 s each on 4 vCPUs (AMD EPYC).", "ωB97M-V/def2-QZVPPD single point in SMD water, in PySCF, 2 runs (17 to 22 atoms): 112 to 295 s each on 8 vCPUs (AMD EPYC).", "def2-TZVPD single points in PySCF, in four functionals in SMD water, and in ωB97M-V also in C-PCM and a vacuum (30 atoms): 748 s on 8 vCPUs (Intel Xeon)."]}